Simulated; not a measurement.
{"formula": "AgInSbS4", "space_group": "Imma", "property": "surface energy and work function", "of": {"face": "(0 1 1)", "termination": "half a plane of In, with Ag at 0.83 Å beneath it as cut"}, "method": {"name": "r²SCAN on a slab", "program": "dft", "known_error": "In our r²SCAN tests, work functions were 0.2 eV too low on average and up to 0.7 (37 faces of 16 crystals), and five elements' mean surface energies within 21% of measurement; compounds' are untested."}, "notes": ["The surface stress is rough: in our test on one face of a metal, it went from 0.8 to 1.9 N/m with the mesh and the thickness.", "The cut leaves half of one plane on each side, and a face that ends in a whole plane can have very different values.", "The cut breaks 5.8 In–S (2.62 to 2.68 Å) and 3.9 Ag–S (2.52 Å) bonds per nm², for the two new faces together.", "The slab is bare and stoichiometric. A learned potential (PET-OMat) chose its cut and starting positions, from which r²SCAN relaxed it. A reconstruction may have been missed, and no other thickness was tried.", "The values leave out spin–orbit coupling."], "caution": "Some of these results are doubtful; see the notes after them.", "values": {"surface_energy_J_per_m2": 0.38, "work_function_eV": 5.25, "tensile_surface_stress_averaged_over_directions_N_per_m": 0.2, "outer_atoms_move_out_from_slab_middle_A": {"In": 0.3}}, "structure": {"cell": {"a": 7.624, "b": 7.689, "c": 11.083}, "sites": [["Ag", "4e", 0, 0.25, 0.6189], ["In", "4a", 0, 0, 0], ["Sb", "4c", 0.25, 0.25, 0.25], ["S", "8h", 0, 0.0078, 0.2414], ["S", "8i", 0.233, 0.25, 0.0117]], "relaxed_in": "r²SCAN", "starting_structure": "a calculated one from the Alexandria database", "slab": {"atoms": 56, "thickness_A": 12.6, "surface_cell": {"a": 7.75, "b": 13.28, "gamma": 88.9}}}, "ground_state": {"method": "r²SCAN", "program": "dft", "energy_above_hull_meV_per_atom": 38, "magnetic_order": "none"}, "notes_on_the_results": {"notes": ["Relaxing moves Ag atoms by up to 1.3 Å, so the values are of a face that has rearranged, and may no longer end as it was cut.", "The atoms of so soft a crystal can stay where the learned potential left them, with forces under the limit, so the outer atoms' moves are unsure.", "Another cut of this face gives 0.4 J/m², as the mean of its two sides."]}, "run_times": {"this_property": ["The learned potential PET-OMat, first guess at the structure, which DFT may not use (14 atoms): 8 s on 4 vCPUs (AMD EPYC).", "The learned potential PET-OMat, screening and relaxations of candidate slabs, 3 runs (at most 112 atoms): from 97 s (1 face) to 7.8 min (12 faces) on 16 vCPUs (Intel Xeon), summing to 11 min.", "r²SCAN relaxation in a fixed cell, 6 runs (cell with vacuum): from 34 s (28 atoms, 25 k-points, 6 steps) to 4.0 min (112 atoms, 9 k-points, 9 steps) on 16 vCPUs (AMD EPYC), summing to 14 min.", "r²SCAN single point, 12 runs: from 43 s (14 atoms, 800 k-points) to 3.7 min (112 atoms, 20 k-points, cell with vacuum) on 16 vCPUs (AMD EPYC), summing to 21 min.", "Together these used 12 vCPU-hours.", "These runs were for 6 cuts of its faces together."]}}